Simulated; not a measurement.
{"formula": "IrZnGe2", "space_group": "Cmcm", "property": "relaxed structure and formation energy", "method": {"name": "r²SCAN", "program": "dft", "known_error": "On alloys and other crystals with few anions or none in our tests, it missed measured formation enthalpies by 0.05 eV per atom and volumes by 1.5% on average. Its competing phases and elements may have used any of our builds. Put on one zero, their energies agreed within 0.13 meV per atom in nine of ten, but about one magnetic run in fifty ended in another state."}, "notes": ["A learned potential took the relaxation's first steps, and DFT finished it. No distortion of lower symmetry was looked for, except any that an order of spins or orbitals brings, so the crystal may be unstable against one.", "The values with spin–orbit coupling rest on a further run, with no atom moved. All the others leave it out.", "The hull is built from a list of measured and predicted phases of these elements, in the same method. Most of those were relaxed by a learned potential and then loosely by DFT, which in a few left the potential's cell as it was.", "In our tests the cohesive energies of 22 transition metals missed by 0.4 eV per atom on average, and a compound carries its elements' errors in proportion.", "The states at the Fermi level are averaged over about 0.1 eV.", "The formation energy is relative to fcc Ir, hcp Zn and diamond Ge.", "Our list of phases has no other structure of this formula, so none was compared."], "values": {"formation_energy_eV_per_atom": -0.192, "energy_above_hull_meV_per_atom": 45, "cohesive_energy_eV_per_atom": 4.28, "band_gap_eV": 0.0, "states_at_fermi_level_per_eV_per_atom": 0.31, "unenhanced_sommerfeld_coefficient_mJ_per_K2_per_mol_of_atoms": 0.74, "density_g_per_cm3": 10.44, "volume_Å3_per_atom": 16.02, "magnetic_order": "none", "formation_energy_with_spin_orbit_eV_per_atom": -0.184, "band_gap_with_spin_orbit_eV": 0.0, "states_at_fermi_level_with_spin_orbit_per_eV_per_atom": 0.31, "dimensions_of_bonding": 3, "is_polar": false, "nearest_neighbours_Å": {"Ge–Ge": 2.54, "Ir–Zn": 2.55}, "neighbours": {"Ir": "3 Zn (1 at 2.55 and 2 at 2.68 Å) and 6 Ge (4 at 2.56 and 2 at 2.59 Å)", "Zn": "3 Ir (1 at 2.55 and 2 at 2.68 Å) and 10 Ge (4 at 2.97, 2 at 3.03 and 4 at 3.10 Å)", "Ge": "3 Ge (1 at 2.54 and 2 at 2.81 Å), 3 Ir (2 at 2.56 and 1 at 2.59 Å) and 5 Zn (2 at 2.97, 1 at 3.03 and 2 at 3.10 Å)"}, "shortest_distances_of_other_pairs_Å": {"Ir–Ir": 3.76, "Zn–Zn": 3.76}, "lowest_mixture_of_other_formulas": [{"formula": "IrZn2Ge", "space_group": "P6_3/mmc", "share_of_atoms": 0.5, "formation_energy_eV_per_atom": -0.276, "structure_is_from": "Alexandria"}, {"formula": "Ir4Ge5", "space_group": "P-4c2", "share_of_atoms": 0.281, "formation_energy_eV_per_atom": -0.355, "structure_is_from": "the Materials Project"}, {"formula": "Ge", "share_of_atoms": 0.219}], "energy_above_that_mixture_meV_per_atom": 45}, "structure": {"cell": {"a": 3.759, "b": 8.916, "c": 7.646}, "sites": [["Ir", "4c", 0, 0.2133, 0.25], ["Zn", "4c", 0, 0.9271, 0.25], ["Ge", "8f", 0, 0.362, 0.5407]], "relaxed_in": "r²SCAN", "before_relaxation": {"source": "a calculated one from the Alexandria database", "space_group": "Cmcm", "cell": {"a": 3.825, "b": 9.009, "c": 7.67}, "sites": [["Ir", "4c", 0, 0.2115, 0.25], ["Zn", "4c", 0, 0.9249, 0.25], ["Ge", "8f", 0, 0.3623, 0.5417]]}}, "notes_on_the_results": {"notes": ["No lower state came from starting with parallel spins."]}, "run_times": {"relaxation_and_ground_state": ["The learned potential PET-MAD, first guess at the structure, which DFT may not use (8 atoms): 11 s on 4 vCPUs (Intel Xeon).", "r²SCAN single point, 5 runs (8 atoms): from 9 s (240 k-points, light settings) to 20 s (800 k-points) on 4 vCPUs (AMD EPYC), summing to 63 s.", "r²SCAN relaxation (8 atoms, 320 k-points, 6 steps): 9 s on 16 vCPUs (AMD EPYC).", "r²SCAN single point with band energies (8 atoms, 384 k-points, bands at 292 k-points): 13 s on 16 vCPUs (AMD EPYC).", "r²SCAN single point with density of states (8 atoms, 144 k-points, 1,152-point k-mesh for the density of states): 20 s on 4 vCPUs (AMD EPYC).", "r²SCAN+SOC single point with density of states (8 atoms, 144 k-points, 1,152-point k-mesh for the density of states): 19 s on 16 vCPUs (AMD EPYC).", "Together these used 17 vCPU-minutes."]}}